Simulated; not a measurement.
{"formula": "La2Ag4Ga3Sn", "space_group": "P-4m2", "property": "optical response and colour of a metal", "method": {"name": "r²SCAN", "program": "dft", "known_error": "In our tests on 21 metals, its reflectance near 633 nm missed the measured one by 4 percentage points in the median, but by 19 to 28 in copper, TiN and AuAl₂, and in an earlier test by 38 in VN."}, "notes": ["The spectrum is that of independent particles, without local fields or spin–orbit coupling. The free electrons' damping isn't calculated, but taken as 0.1 eV. The transitions between bands are smeared by 0.1 eV, and their lifetimes, which would smooth peaks and dips, are left out.", "A reflectance is a flat surface's at normal incidence, and the colour is that of its mirror reflection in daylight. They and ε are means over polarisations. The film is free-standing and has that mean ε, and the sunlight is AM1.5G. The sphere is far smaller than the wavelength, and a value for a range is a mean over photon energy.", "r²SCAN puts the filled d bands of Ag too high, so any transitions from them begin too low, in a true metal by some tenths of an eV. r²SCAN misplaces the f levels of La, so the transitions from or to them are unreliable.", "The lowest plasmon is taken as the first energy at which ε₁ rises through zero with an ε₂ under 2, or under 5 if that zero is sharp. The strongest peak of energy loss can lie far higher. Over 8 eV ε₁ often grazes zero, so the plasmon can be many eV wide, and another zero could have counted. Its energy hasn't been tested against measurement."], "structure": {"cell": {"a": 4.455, "c": 11.072}, "sites": [["La", "2g", 0, 0.5, 0.24], ["Ag", "1a", 0, 0, 0], ["Ag", "1b", 0.5, 0.5, 0], ["Ag", "2g", 0, 0.5, 0.6442], ["Ga", "1c", 0.5, 0.5, 0.5], ["Ga", "2g", 0, 0.5, 0.873], ["Sn", "1d", 0, 0, 0.5]], "relaxed_in": "r²SCAN", "starting_structure": "a calculated one from the Alexandria database"}, "values": {"unscreened_plasma_energy_of_free_electrons_eV": 4.85, "least_unscreened_plasma_energy_over_polarisations_eV": 4.17, "polarisation_of_plasmon_and_onset": "across c", "lowest_plasmon_eV": 11.89, "interband_onset_eV": null, "reflectance_percent": {"450 nm": 47, "550 nm": 55, "633 nm": 59, "650 nm": 60}, "permittivity_at_633_nm": {"ε1": -6.6, "ε2": 15}, "interband_ε2": {"0.5 eV": 51, "0.75 eV": 37, "1 eV": 22, "1.25 eV": 26, "1.5 eV": 20, "2 eV": 15, "3 eV": 10, "5 eV": 6.7}, "plasmonic_quality_−ε1/ε2_at_633_nm": 0.43, "colour_CIELAB": {"L*": 79, "a*": 1, "b*": 7, "C*": 7}, "sunlight_absorbed_by_an_opaque_piece_percent": 38, "daylight_through_a_10_nm_film_percent": 32, "width_of_hyperbolic_range_eV": 0.0, "absorption_of_a_small_sphere_in_water_um2_per_um3": {"400 to 700 nm": 21, "700 to 1350 nm": 6.1}, "mean_interband_ε2_from_800_to_2500_nm": 30}, "ground_state": {"method": "r²SCAN", "program": "dft", "energy_above_hull_meV_per_atom": 85, "magnetic_order": "none"}, "notes_on_the_results": {"notes": ["The free electrons' plasma energy is 4.85 eV (5.2 across c and 4.2 along c). The plasmon is given for light polarised across c, where the crystal conducts best. With the transitions between bands, the lowest plasmon lies at 11.89 eV, where that polarisation's ε₁ rises through zero and ε₂, with the free electrons' part, is 0.84.", "For light polarised across c, the ε₂ of the transitions between bands is already over 1 at 0.3 eV, the lowest energy that is looked at, so no onset is given. A clear window, in which it stays under 1 just above the plasmon, is looked for only where the plasmon lies under 5 eV.", "At 633 nm, by axis, ε is −9.8 + 16i across c and −0.32 + 13i along c. Depending on the polarisation, it reflects 65% across c and 48% along c, a contrast of 17 points.", "The absorption of a small sphere of it in water has no strong, clear peak between 0.5 and 5 eV, but rises to 78 μm² per μm³ by 5 eV. The sphere's plasmon needs ε₁ near −3.5 and a small ε₂.", "From 2.15 eV to 2.62 eV, ε₁ is negative for one polarisation and positive for another, and that is the widest of several such stretches. But to count as hyperbolic it has to be larger in size than ε₂ in both, and no such range is 0.05 eV wide. Within that stretch it comes nearest at 2.42 eV, where ε is −5.0 + 11i across c and 0.65 + 13i along c."]}, "run_times": {"this_property": ["r²SCAN single point with independent-particle optics (10 atoms, 294 k-points, 147-point k-mesh for the optics, 165 bands, k·p interpolation between the k-points): 3.8 min on 4 vCPUs (Intel Xeon)."]}}